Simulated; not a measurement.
{"formula": "BaReN3", "space_group": "C2/c", "property": "relaxed structure and formation energy", "method": {"name": "r²SCAN", "program": "our DFT code", "known_error": "On compounds other than oxides and halides in our tests, it missed measured formation enthalpies by 0.06 eV per atom and volumes by 1.6% on average. Its competing phases and elements may have used any of our builds. Put on one zero, their energies agreed within 0.13 meV per atom in nine of ten, but about one magnetic run in fifty ended in another state."}, "notes": ["A learned potential took the relaxation's first steps, and DFT finished it. No distortion of lower symmetry was looked for, except any that an order of spins or orbitals brings, so the crystal may be unstable against one.", "The values with spin–orbit coupling rest on a further run, with no atom moved. All the others leave it out. In our tests on six compounds, our DFT code and VASP differed by 0.01 eV per atom on average in the coupling's effect on the formation energy.", "The hull is built from a list of measured and predicted phases of these elements, in the same method. Most of those were relaxed by a learned potential and then loosely by DFT, which in a few left the potential's cell as it was.", "In our tests the cohesive energies of 22 transition metals missed by 0.4 eV per atom on average, and a compound carries its elements' errors in proportion.", "A label such as Ba1 counts that element's sites, in the structure's order.", "The formation energy is relative to bcc Ba, hcp Re and N₂ molecules.", "The relaxed crystal is itself among the listed phases, one from the Materials Project.", "The gap in r²SCAN is typically 20 to 30% too narrow, by our tests."], "structure": {"cell": {"a": 11.133, "b": 11.326, "c": 6.121, "beta": 102.34}, "sites": [["Ba", "4e", 0, 0.0996, 0.25], ["Ba", "4e", 0, 0.6732, 0.25], ["Re", "8f", 0.2127, 0.4172, 0.261], ["N", "8f", 0.128, 0.1071, 0.6798], ["N", "8f", 0.1381, 0.2849, 0.1819], ["N", "8f", 0.1615, 0.4805, 0.5149]], "relaxed_in": "r²SCAN", "before_relaxation": {"source": "a calculated one from the Materials Project", "space_group": "C2/c", "cell": {"a": 11.181, "b": 11.417, "c": 6.144, "beta": 102.13}, "sites": [["Ba", "4e", 0, 0.1001, 0.25], ["Ba", "4e", 0, 0.6715, 0.25], ["Re", "8f", 0.2131, 0.4173, 0.2601], ["N", "8f", 0.1276, 0.1072, 0.6818], ["N", "8f", 0.1386, 0.2849, 0.1832], ["N", "8f", 0.1614, 0.481, 0.5137]]}}, "values": {"formation_energy_eV_per_atom": -0.678, "energy_above_hull_meV_per_atom": 20, "cohesive_energy_eV_per_atom": 5.47, "band_gap_eV": 2.09, "gap_is_direct": false, "least_direct_gap_eV": 2.22, "density_g_per_cm3": 6.44, "volume_Å3_per_atom": 18.85, "magnetic_order": "none", "formation_energy_with_spin_orbit_eV_per_atom": -0.662, "band_gap_with_spin_orbit_eV": 2.04, "least_direct_gap_with_spin_orbit_eV": 2.17, "dimensions_of_bonding": 3, "is_polar": false, "nearest_neighbours_Å": {"Re–N": 1.73, "Ba–N": 2.69}, "neighbours": {"Ba1": "6 N (2 at 2.69, 2 at 2.71 and 2 at 2.82 Å) [BaN₆ octahedron, angles 68 to 107°]", "Ba2": "8 N at 2.80 to 3.07 Å", "Re": "4 N at 1.73 to 1.91 Å [ReN₄ tetrahedron, uneven bonds, angles 105 to 112°]", "N1": "1 Re at 1.75 Å and 3 Ba (1 at 2.71, 1 at 2.82 and 1 at 2.94 Å)", "N2": "1 Re at 1.73 Å and 2 Ba at 2.69 and 2.80 Å", "N3": "2 Re at 1.89 and 1.91 Å (142° apart) and 2 Ba at 3.06 and 3.07 Å"}, "shortest_distances_of_other_pairs_Å": {"Re–Re": 3.59, "Ba–Re": 3.64, "Ba–Ba": 3.8}, "lowest_mixture_of_other_formulas": [{"formula": "Ba3ReN4", "space_group": "Pbca", "share_of_atoms": 0.533, "formation_energy_eV_per_atom": -0.973, "structure_is_by_analogy": true}, {"formula": "N2", "space_group": "Pa-3", "share_of_atoms": 0.289, "formation_energy_eV_per_atom": -0.016, "structure_is_from": "the Materials Project"}, {"formula": "Re3N", "space_group": "P-6m2", "share_of_atoms": 0.178, "formation_energy_eV_per_atom": -0.103, "structure_is_from": "the Materials Project"}], "energy_above_that_mixture_meV_per_atom": -136}, "notes_on_the_results": {"notes": ["Through its 6 N, Ba1 shares edges with 5 Ba, and corners with 6 Re. Through its 8 N, Ba2 shares edges with 5 Ba and 4 Re, and corners with 4 Re. Through its 4 N, Re shares edges with 2 Ba, and corners with 5 Ba and 2 Re (Re–N–Re 142°).", "The crystal lies 20 meV per atom above another structure of this formula, one from our own calculations in space group Pbcm. That structure has a formation energy of −0.698 eV per atom and 17.4 Å³ per atom, and is listed with 20 atoms in its primitive cell. On its own mesh of k-points, that structure's gap is 1.9 eV in r²SCAN.", "No moments survive from a start with parallel spins.", "The band gap is indirect, from the zone-boundary point k = (0, 1, 0) to Γ. The least direct gap lies at a point near k = (0.66, 0.01, −0.09). Here k is in the reciprocal axes of the conventional cell."]}, "run_times": {"relaxation_and_ground_state": ["The learned potential PET-MAD, first guess at the structure, which DFT may not use (20 atoms): 16 s on 4 vCPUs (AMD EPYC).", "Our DFT code, r²SCAN single point, 3 runs (20 atoms): from 10 s (24 k-points) to 28 s (120 k-points) on 4 vCPUs (Intel Xeon), summing to 50 s.", "Our DFT code, r²SCAN relaxation (20 atoms, 24 k-points, 7 steps): 23 s on 4 vCPUs (Intel Xeon 6975P-C).", "Our DFT code, r²SCAN single point with band energies, 2 runs (20 atoms, 24 k-points): 8 s (bands at 25 k-points) and 13 s (bands at 67 k-points) on 16 vCPUs.", "Our DFT code, r²SCAN single point with band energies, 2 runs (20 atoms, 24 k-points, bands at 15 k-points): 20 to 42 s each on 4 vCPUs.", "Our DFT code, r²SCAN+SOC single point with band energies (20 atoms, 24 k-points, bands at 13 k-points): 11 s on 16 vCPUs (AMD EPYC 9R45).", "Together these used 19 vCPU-minutes."]}}